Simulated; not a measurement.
{"reaction": "ZnH2 + HF → ZnHF + H2", "what": "Exchange of H in zinc dihydride with HF, in the gas", "about": "Each species is calculated as one uncharged molecule in vacuum, in its lowest form found, whatever its form in a real solid, liquid or vapour. Molecules are chosen to fill series, and some have never been made.", "series": ["Exchange of X in ZnX2 with HF, in the gas", "Exchange of H in ZnH2 with a co-reactant, in the gas"], "method": {"program": "The DFT code, in Gaussian basis sets, with all electrons and scalar relativity (X2C).", "structures": "Shapes, conformers and spins were searched with the learned potential OrbMol-v2. The lowest few of each spin were then relaxed in PBE0-D3(BJ), which also gave the harmonic vibrations. That used x2c-TZVPPall on C and H, and the energies' basis on other atoms.", "energies": "Single points on those structures, each with a search for lower electronic states, in x2c-TZVPPall (quadruple zeta from K on) with added diffuse functions, and with no counterpoise correction. Open shells are unrestricted, and so is a singlet where that lowers it. Each species has the spin that is lowest in ωB97M-V, which is the main method. ωB97M(2) is a double hybrid.", "CCSD(T)": "On restricted Hartree–Fock orbitals, in x2c-TZVPPall, plus MP2's change on going to x2c-QZVPPall with added diffuse functions. Hf to Hg instead have cc-pwCVTZ-PP and cc-pwCVQZ-PP, with core potentials. The valence is correlated, with any shells just under it, and the rest is frozen. It isn't extrapolated to a complete basis.", "thermal_terms": "An ideal gas at 1 bar, of rigid rotors with PBE0-D3(BJ)'s unscaled harmonic vibrations. The entropy of modes under about 100 cm⁻¹ is damped by Grimme's formula. Only one conformer counts, so entropies and free energies of floppy molecules are rough. All the methods share these terms, and the spin–orbit shift.", "charges_and_bond_orders": "Intrinsic charges and spin populations come from the DFT code's own form of intrinsic atomic orbitals, and bond orders are Wiberg–Mayer indices in similar orbitals.", "spin_orbit_coupling": "Only degenerate radicals' first-order lowering is counted, from their PBE0 orbitals, or for a free atom from the DFT code's built-in PBE atom."}, "check_against_measurements": "This reaction counts as unchecked, as the check had too few cases like it. On 30 measured exchange enthalpies (nearly all the mean, per ligand, of replacing all of a centre's halides, methyls or hydrides with HF or water), ωB97M-V is off by a mean of 5 kJ/mol (11%), and passes the marks that were set beforehand.", "check_of_the_search": "Of 139 random reactions that were searched again, with 2.5 times the effort and other random starts, 0 of 263 species and 2 of 32 saddles came out over 4 kJ/mol lower. The largest fall in a barrier was 41 kJ/mol (13%). The reaction enthalpies moved by a mean of 0.1 kJ/mol (0.04%). That leaves out 1 whose repeat hadn't ended.", "products_less_reactants": {"enthalpy_at_298_K_kJ_per_mol": {"ωB97M-V": -71.6, "PBE0-D3(BJ)": -67.8, "r²SCAN-D4": -81.9, "ωB97M(2)": -74.1, "CCSD(T)": -73.3}, "agreement": "The 5 values agree on its sign. They span 14 kJ/mol, or 20% of ωB97M-V's.", "its_parts_kJ_per_mol": {"ωB97M-V electronic energy": -65.1, "spin–orbit shift": 0.0, "PBE0-D3(BJ) zero-point energy": -7.4, "heating to 298 K": 0.9}, "PBE0-D3(BJ)_entropy_at_298_K_J_per_mol_K": -11, "ωB97M-V_Gibbs_energy_at_1_bar_kJ_per_mol": {"298 K": -68, "500 K": -66, "700 K": -65}, "D3(BJ)_dispersion's_part_of_PBE0's_value_kJ_per_mol": -0.1}, "barrier": {"path": "One step, in the reactant's spin, in which one molecule of the co-reactant binds to the centre, and passes a hydrogen to the leaving ligand's donor atom. No other mechanism was searched, and one may be faster. Any complex of the two reactants isn't calculated here. Where a Lewis acid meets a base such as NH3 or H2O, the barrier from their complex can be higher by 100 kJ/mol or more.", "search": "It's the lowest found in 16 tries with the learned potential OrbMol-v2, refined in PBE0-D3(BJ). It was followed downhill to both sides in PBE0-D3(BJ) too.", "check_against_measurements": "This kind of step is unchecked, as the check had no such case. A check on 9 measured activation energies (of β-hydride elimination from alkyls of B, Al and Ga, and of the decay of SiH4, Si2H6 and GeH4) missed its marks, as only 5 gave a saddle in PBE0. With ωB97M-V added for such saddles, 9 of the same cases give one, and ωB97M-V is off by a mean of 10 kJ/mol (6.3%), and most on Si2H6, whose saddle lies under its products. Its changes between like molecules are 83% off, and too few are clear for a verdict.", "from_the_separate_reactants_to_the_saddle_without_tunnelling": {"enthalpy_at_298_K_kJ_per_mol": {"ωB97M-V": 32.2, "PBE0-D3(BJ)": 25.1, "r²SCAN-D4": 12.4, "ωB97M(2)": 33.7, "CCSD(T)": 31.8}, "agreement": "The 5 values agree on its sign. They span 21 kJ/mol, or 66% of ωB97M-V's.", "its_parts_kJ_per_mol": {"ωB97M-V electronic energy": 39.2, "spin–orbit shift": 0.0, "PBE0-D3(BJ) zero-point energy": -0.9, "heating to 298 K": -6.1}, "PBE0-D3(BJ)_entropy_at_298_K_J_per_mol_K": -110, "ωB97M-V_Gibbs_energy_at_1_bar_kJ_per_mol": {"298 K": 65, "500 K": 88, "700 K": 111}, "D3(BJ)_dispersion's_part_of_PBE0's_value_kJ_per_mol": -2.2}, "saddle_in_PBE0-D3(BJ)": {"imaginary_wavenumber_cm⁻¹": 985, "breaking": [{"bond": "F–H", "length_Å": 1.216, "order": 0.3}, {"bond": "Zn–H", "length_Å": 1.75, "order": 0.14}], "forming": [{"bond": "H–H", "length_Å": 0.993, "order": 0.56}, {"bond": "Zn–F", "length_Å": 2.011, "order": 0.13}], "moving_hydrogen's_intrinsic_charge_e": 0.24, "centre's_intrinsic_charge_e": 1.21, "atoms_Å": "Zn 0.000 0.000 0.000; H 1.581 -0.054 0.748; H -1.502 0.053 0.129; F 1.446 -0.054 -1.396; H 1.775 -0.063 -0.225"}}, "rates": {"method": "Transition-state theory for this one path, with no tunnelling or recrossing, for a free precursor molecule in 100 Pa of the co-reactant. It's capped where the step or its reverse would outrun the collisions of hard spheres 5 Å across. Where the two bind by over about 90 kJ/mol, most of the precursor can be held as their complex, and reacts more slowly than this. It's the forward rate alone, in the high-pressure limit, so a small molecule at a reactor's pressure can be far slower, and a surface far faster. The rates aren't checked against measurements, and an error of 10 kJ/mol changes one 8-fold at 300 °C. The methods share their entropies, whose error can be tenfold too, and isn't in the spread.", "200 °C": {"log10_of_the_rate_per_s": {"ωB97M-V": 0.6, "PBE0-D3(BJ)": 1.4, "r²SCAN-D4": 2.8, "ωB97M(2)": 0.4, "CCSD(T)": 0.7}, "spread_across_methods_in_powers_of_ten": 2.3, "in_ωB97M-V": {"set_by": "the saddle", "ΔH_kJ_per_mol": 30, "log10_of_the_prefactor_of_exp(−ΔH/RT)_per_s": 4.0}}, "300 °C": {"log10_of_the_rate_per_s": {"ωB97M-V": 1.3, "PBE0-D3(BJ)": 1.9, "r²SCAN-D4": 3.1, "ωB97M(2)": 1.1, "CCSD(T)": 1.3}, "spread_across_methods_in_powers_of_ten": 1.9, "in_ωB97M-V": {"set_by": "the saddle", "ΔH_kJ_per_mol": 30, "log10_of_the_prefactor_of_exp(−ΔH/RT)_per_s": 4.0}}, "400 °C": {"log10_of_the_rate_per_s": {"ωB97M-V": 1.7, "PBE0-D3(BJ)": 2.3, "r²SCAN-D4": 3.3, "ωB97M(2)": 1.6, "CCSD(T)": 1.8}, "spread_across_methods_in_powers_of_ten": 1.7, "in_ωB97M-V": {"set_by": "the saddle", "ΔH_kJ_per_mol": 29, "log10_of_the_prefactor_of_exp(−ΔH/RT)_per_s": 4.0}}}, "species": [{"species": "ZnH2", "name": "zinc dihydride", "formula": "H2Zn", "spin": "singlet", "starts_relaxed": {"by the learned potential": 8, "by DFT, until clearly higher": 3}, "in_PBE0-D3(BJ)": {"bonds_to_the_centre": [{"ligand": "H", "count": 2, "distances_Å": {"Zn–H": 1.527}, "bond_order": 0.51, "relaxed_force_constant_N_per_m": 222, "ligand's_intrinsic_charge_e": -0.51}], "angles_degrees": {"H–Zn–H": [180]}, "centre's_charge_e": {"intrinsic": 1.02, "Bader": 0.73}, "dipole_moment_D": 0.0, "highest_filled_level_eV": -8.05, "orbital_gap_eV": 7.32, "zero_point_energy_kJ_per_mol": 31.2, "entropy_at_298_K_J_per_mol_K": 201, "strongest_harmonic_infrared_bands_[cm⁻¹,km/mol]": [[662, 300], [1944, 315]], "atoms_Å": "Zn 0.000 0.000 0.000; H 1.428 -0.131 0.524; H -1.428 0.131 -0.524"}}, {"species": "HF", "name": "hydrogen fluoride", "formula": "HF", "smiles": "F", "spin": "singlet"}, {"species": "ZnHF", "name": "fluorohydridozinc", "formula": "HFZn", "spin": "singlet", "starts_relaxed": {"by the learned potential": 8, "by DFT, until clearly higher": 3}, "in_PBE0-D3(BJ)": {"bonds_to_the_centre": [{"ligand": "H", "count": 1, "distances_Å": {"Zn–H": 1.488}, "bond_order": 0.72, "relaxed_force_constant_N_per_m": 251, "ligand's_intrinsic_charge_e": -0.42}, {"ligand": "F", "count": 1, "distances_Å": {"Zn–F": 1.737}, "bond_order": 0.3, "relaxed_force_constant_N_per_m": 399, "ligand's_intrinsic_charge_e": -0.81}], "angles_degrees": {"F–Zn–H": [180]}, "centre's_charge_e": {"intrinsic": 1.24, "Bader": 1.0}, "dipole_moment_D": 2.14, "highest_filled_level_eV": -9.77, "orbital_gap_eV": 9.16, "zero_point_energy_kJ_per_mol": 22.3, "entropy_at_298_K_J_per_mol_K": 233, "strongest_harmonic_infrared_bands_[cm⁻¹,km/mol]": [[490, 158], [677, 65], [2071, 47]], "atoms_Å": "Zn 0.000 0.000 0.000; H -0.849 -1.184 -0.306; F 0.991 1.381 0.357"}}, {"species": "H2", "name": "hydrogen", "formula": "H2", "smiles": "[H][H]", "spin": "singlet"}], "run_times": ["search over shapes, conformers and spins, with the learned potential OrbMol-v2, 4 runs (2 to 3 atoms): 8 to 14 s each on 4 vCPUs (AMD EPYC).", "PBE0-D3(BJ) relaxations and vibrations, in the DFT code, 4 runs (2 to 3 atoms): 3 to 49 s each on 4 vCPUs (AMD EPYC).", "single points in four functionals, with PBE0's charges and bond orders, in the DFT code, 5 runs (2 to 5 atoms): 9 to 36 s each on 4 vCPUs (AMD EPYC).", "CCSD(T) in a triple-zeta basis, and MP2 in a quadruple-zeta one, in the DFT code, 5 runs (2 to 5 atoms): 3 to 19 s each on 4 vCPUs (AMD EPYC).", "search for the saddle point, with the learned potential OrbMol-v2 (5 atoms): 41 s on 4 vCPUs (Intel Xeon).", "PBE0-D3(BJ) saddle search and vibrations, in the DFT code (5 atoms): 101 s on 4 vCPUs (AMD EPYC)."]}